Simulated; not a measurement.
{"material": "amorphous Ge₃₆Sb₁₈Si₁₅Se₃₁", "nominal_atomic_percent": {"Ge": 36.0, "Sb": 18.0, "Se": 31.0, "Si": 15.0}, "how_its_cells_were_made": "A learned potential (a NEP) cooled 6 melts of about 100 atoms (starting temperature 1200 K) at 0.7 K/ps, under 0.3 GPa, and another, PET-MAD, annealed them. VASP, in r²SCAN+rVV10 without spin, then relaxed each glass's atoms and volume at 0 K. The melts were cooled under a load, which was chosen to bring six trial glasses near their measured densities. So fast a quench leaves more disorder than a real glass has, and the composition may really crystallise or unmix.", "cell": "Number 6 of 6. One cell's values scatter about the glass's.", "atoms_in_the_cell": {"Ge": 36, "Sb": 18, "Se": 31, "Si": 15}, "structure": {"method": "A learned potential's quench, last relaxed in r²SCAN+rVV10 by our DFT code.", "cubic_cell_side_angstrom": 13.948, "positions_angstrom": {"Ge": [[11.6, 5.18, 7.7], [4.73, 7.33, 6.42], [7.34, 5.42, 12.28], [1.58, 4.65, 3.85], [7.15, 7.66, 6.8], [4.62, 7.9, 10.36], [3.64, 10.19, 12.91], [7.09, 13.61, 3.7], [12.31, 13.19, 5.62], [12.37, 11.82, 7.87], [13.91, 2.7, 3.95], [12.2, 1.86, 5.58], [1.95, 5.92, 7.42], [5.39, 0.44, 2.16], [0.03, 4.43, 8.04], [3.58, 3.59, 4.79], [2.01, 11.04, 0.74], [5.25, 0.19, 13.61], [8.06, 3.57, 8.08], [5.11, 2.71, 3.1], [8.0, 6.97, 8.95], [9.69, 5.88, 11.71], [1.11, 12.44, 6.37], [8.93, 10.29, 4.41], [6.92, 3.76, 0.05], [0.23, 2.2, 7.0], [13.51, 13.16, 9.71], [6.1, 5.95, 10.19], [9.79, 8.43, 12.04], [8.49, 4.16, 5.7], [7.49, 3.14, 3.71], [9.64, 5.16, 9.28], [8.46, 4.26, 1.8], [7.41, 1.52, 13.31], [11.17, 5.18, 13.56], [4.17, 4.92, 6.81]], "Sb": [[3.0, 8.28, 8.26], [5.42, 3.65, 8.89], [0.43, 10.27, 2.86], [13.01, 12.85, 3.01], [3.78, 12.26, 2.46], [8.31, 9.61, 0.08], [6.08, 10.18, 10.08], [1.25, 0.78, 2.75], [3.57, 7.96, 4.07], [12.02, 0.27, 11.67], [1.03, 6.94, 5.09], [6.22, 11.16, 12.75], [9.13, 11.8, 7.72], [2.32, 1.31, 5.44], [2.63, 10.73, 4.63], [10.74, 3.1, 1.26], [12.41, 8.78, 12.57], [8.81, 9.33, 9.77]], "Se": [[0.2, 0.23, 13.33], [0.43, 6.98, 0.91], [6.86, 7.2, 13.93], [7.41, 2.37, 11.06], [7.45, 7.45, 3.38], [5.72, 10.44, 2.28], [5.86, 13.75, 9.2], [1.97, 2.31, 10.39], [9.15, 1.37, 8.1], [9.06, 12.9, 11.03], [11.67, 5.36, 4.01], [2.94, 11.51, 10.95], [3.25, 7.93, 12.32], [12.11, 2.88, 11.1], [0.6, 3.54, 0.27], [6.11, 0.48, 5.74], [3.65, 2.11, 13.57], [9.8, 1.32, 13.59], [11.72, 7.53, 7.11], [9.84, 12.52, 5.21], [12.15, 11.07, 13.8], [10.66, 7.16, 1.05], [0.47, 5.8, 11.25], [2.69, 13.36, 8.1], [13.4, 9.55, 10.28], [8.84, 1.21, 3.33], [10.96, 9.13, 3.86], [5.67, 10.93, 6.4], [0.27, 10.36, 7.24], [8.99, 12.23, 1.08], [3.8, 5.69, 0.93]], "Si": [[1.06, 0.8, 8.86], [7.98, 0.51, 9.9], [1.67, 5.13, 1.52], [6.69, 12.84, 7.26], [8.5, 6.57, 1.54], [10.89, 3.96, 5.71], [7.74, 9.92, 6.46], [0.27, 11.93, 13.22], [10.71, 7.21, 5.1], [4.75, 3.62, 0.92], [8.47, 6.52, 5.23], [0.15, 3.72, 10.3], [13.57, 5.43, 13.36], [0.64, 11.42, 10.97], [7.71, 11.52, 2.75]]}}, "density": {"method": "The volume that VASP's r²SCAN+rVV10 gave after the learned potential's quench.", "known_error": "It was about 4% under the measured density in 32 chalcogenide glasses and films.", "g_per_cm3": 4.7}, "thermal_conductivity": {"method": "Calculated by the harmonic theory of Allen and Feldman, in r²SCAN+rVV10 without spin, by our plane-wave PAW DFT code. That relaxed the cell's atoms again at its volume, to 0.003 eV/Å, and found its force constants by perturbation theory, at 300 eV and Γ. They were interpolated to 4×4×4 wavevectors, with the long-ranged forces of the Born charges. A mode's diffusivity sums its couplings to the others by the heat flux, and we gave that sum's delta function a Gaussian's standard deviation of 0.48 meV, which is four spacings of the lower half of the modes. The modes have Bose–Einstein statistics, and the structure is frozen at every temperature. Anharmonicity, the long free paths of sound waves, any electrons' heat and a film's interfaces are left out.", "known_error": "It usually reads low, and it failed its check on changes. For about 35 chalcogenide glasses and films at room temperature, it gave a median of about 0.75 of the measured value, and 0.6 to 1.15 for eight in ten. Most bulk selenides read about 0.7, as did Ge₂Sb₂Te₅, the best-measured film, while one laboratory's films and two Te-rich glasses mostly read high. It followed the changes among bulk Ge–Ga–Se glasses, but among like tellurides it did worse than assuming none. Other temperatures are unchecked, and many such glasses soften or crystallise below 600 K.", "at_300_k_w_per_m_k": 0.192, "along_x_y_and_z_at_300_k_w_per_m_k": [0.176, 0.176, 0.223], "by_temperature_w_per_m_k": {"100 K": 0.169, "150 K": 0.182, "200 K": 0.187, "250 K": 0.19, "300 K": 0.192, "400 K": 0.193, "500 K": 0.194, "600 K": 0.195}}, "dielectric_response": {"method": "Perturbation theory in r²SCAN+rVV10 by our DFT code, on one shifted k-point, with the ions' part from the harmonic modes at Γ. One soft mode can dominate that part in a cell.", "known_error": "These weren't checked against measurements, and defect levels in a quenched cell's gap can inflate them. In 99 chalcogenide cells the electronic constant was a median 6% above that of a method in VASP, and the static one 9%. In this cell, the program warned that the k-points may be too few for this response.", "electronic_dielectric_constant": 14.0, "static_dielectric_constant": 19.3, "mean_born_charges_e": {"Ge": 0.59, "Sb": 0.69, "Se": -1.92, "Si": 1.72}}, "run_times": ["r²SCAN+rVV10 relaxation, perturbation theory with a field and Allen–Feldman sums in our DFT code (100 atoms): 1,155 s on 16 vCPUs (AMD EPYC)."]}